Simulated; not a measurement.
{"formula": "Ti2PtGa", "space_group": "P4/mmm", "property": "plasma frequency and Fermi velocity", "method": {"name": "r²SCAN", "program": "The DFT code and BoltzTraP2 26.3.1", "known_error": "In our tests on 28 metals, its plasma frequencies missed the measured ones by 13% in the median and were mostly too high, most of all in the magnets Fe and FeSn, at 1.7 and 2.6 times the measured."}, "notes": ["BoltzTraP2 interpolated the bands from 380 irreducible k-points. The sums over the Fermi surface are at 300 K, without spin–orbit coupling. The plasma frequency is Drude's, unscreened. All electrons are taken to have one mean free path λ, which isn't calculated. Correlations that make electrons heavier are left out.", "These are the figures of the magnetic order that is given, and can change much with that order.", "The remaining notes are on the crystal's structure and ground state.", "r²SCAN can give a metal moments that are too large, or that the real one lacks, and can choose the wrong order."], "caution": "The crystal's structure or ground state is in some doubt; see the notes after the results.", "values": {"plasma_frequency_eV": 3.38, "rms_fermi_velocity_1e5_m_per_s": 3.05, "resistivity_times_mean_free_path_1e-16_ohm_m2": 14.2, "lowest_plasma_frequency_eV": 2.64, "highest_plasma_frequency_eV": 3.7, "resistivity_times_mean_free_path_along_best_axis_1e-16_ohm_m2": 11.9, "resistivity_times_mean_free_path_along_worst_axis_1e-16_ohm_m2": 22.9}, "structure": {"cell": {"a": 3.365, "c": 5.581}, "sites": [["Ti", "2g", 0, 0, 0.247], ["Pt", "1c", 0.5, 0.5, 0], ["Ga", "1d", 0.5, 0.5, 0.5]], "relaxed_in": "r²SCAN", "starting_structure": "a calculated one from the Alexandria database"}, "ground_state": {"method": "r²SCAN", "program": "dft", "energy_above_hull_meV_per_atom": 109, "magnetic_order": "antiferromagnetic"}, "notes_on_the_results": {"notes": ["The plasma frequency is 3.70 eV in the ab plane and 2.64 along c, with a root mean square of 3.38. On their own k-mesh, these sums have 0.75 states per eV and atom at the Fermi level.", "The resistivity times λ is 11.9 × 10⁻¹⁶ Ω m² in the ab plane and 22.9 along c, with a harmonic mean of 14.2.", "The remaining notes are on the crystal's structure and ground state.", "Another structure of this formula, one from Alexandria in space group P4/mmm too but with its atoms arranged differently, lies 98 meV per atom below the crystal."]}, "run_times": {"this_property": ["r²SCAN single point with band energies, 5 runs (8 atoms, 1,600 k-points, spin-polarised): from 22 s (bands at 66 k-points) to 52 s (bands at 320 k-points) on 16 vCPUs (Intel Xeon), summing to 2.9 min.", "BoltzTraP2, band interpolation and Boltzmann transport, 3 runs (8 atoms, 14 bands): from 6 s (66 irreducible k-points) to 9 s (380 irreducible k-points) on 4 vCPUs (AMD EPYC), summing to 24 s.", "Together these used 48 vCPU-minutes."]}}